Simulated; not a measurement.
{"formula": "TlBa3Br7", "space_group": "Cmcm", "property": "Bader charges", "method": {"name": "r²SCAN+rVV10, with Bader's analysis of the density", "program": "our DFT code", "known_error": "In our tests on over 100 crystals, our DFT code's and VASP's mean charges of an element differed by 0.01 e in the median, and by about 0.3 e at most, in perchlorates, where our DFT code's match a calculation with all the electrons."}, "notes": ["Sites are numbered by element in the order of the structure's list, and are given only where an element's atoms differ by 0.05 e or more.", "A Bader charge is not an oxidation state: in a salt it's usually smaller, and in an alloy it also counts how the atoms share the space.", "Our own script averages the atoms' charges, and gives any maximum of the density on a bond between two like atoms of a non-metal or metalloid to those atoms.", "The values leave out spin–orbit coupling.", "The remaining notes are on the crystal's structure and ground state.", "Without spin–orbit coupling, the gap in r²SCAN+rVV10 of a halide of Tl or Pb is typically about 10% too narrow.", "With spin–orbit coupling a gap in r²SCAN+rVV10 is usually too narrow, so it needn't be nearer the real one than the gap without."], "values": {"mean_charges_e": {"Tl": 0.7, "Ba": 1.58, "Br": -0.78}, "charges_of_unlike_sites_e": {"Br1": -0.73, "Br2": -0.79, "Br3": -0.81, "Br4": -0.78}, "mean_basin_volumes_Å3": {"Tl": 33.2, "Ba": 28.5, "Br": 41.0}}, "structure": {"cell": {"a": 11.067, "b": 15.204, "c": 10.579}, "sites": [["Tl", "4a", 0, 0, 0], ["Ba", "4b", 0, 0.5, 0], ["Ba", "8g", 0.2308, 0.2366, 0.25], ["Br", "4c", 0, 0.1148, 0.25], ["Br", "4c", 0, 0.3733, 0.25], ["Br", "4c", 0, 0.6396, 0.25], ["Br", "16h", 0.246, 0.1241, 0.5171]], "relaxed_in": "r²SCAN+rVV10", "starting_structure": "a calculated one from the Alexandria database"}, "ground_state": {"method": "r²SCAN+rVV10", "program": "our DFT code", "energy_above_hull_meV_per_atom": 89, "magnetic_order": "none"}, "notes_on_the_results": {"notes": ["The basins leave out 9% of the cell, where the density is under 0.001 electrons per bohr³."]}, "run_times": {"this_property": ["Our DFT code, r²SCAN+rVV10 single point with Bader charges (22 atoms, 48 k-points): 24 s on 16 vCPUs (Intel Xeon)."]}}